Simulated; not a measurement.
{"material": "amorphous Hf₄₄Zr₄₀Y₁₆ oxide", "nominal_atomic_percent": {"Hf": 15.07, "O": 65.75, "Y": 5.48, "Zr": 13.7}, "how_its_cells_were_made": "The learned potential PET-MAD-S 1.6 cooled 6 melts of about 101 atoms (starting temperature 4300 to 4400 K) at 95 to 290 K/ps, with its pressure corrected to DFT's, to 45% of their starting temperature, and then to 300 K in a few ps. VASP, in r²SCAN+rVV10 without spin, then relaxed each glass's atoms and volume at 0 K. Springs kept the hot anions from pairing. So fast a quench leaves more disorder than a real glass has, and the composition may really crystallise or unmix.", "cell": "Number 3 of 6. One cell's values scatter about the glass's.", "atoms_in_the_cell": {"Hf": 16, "O": 66, "Y": 4, "Zr": 14}, "structure": {"method": "A learned potential's quench, last relaxed in r²SCAN+rVV10 by our DFT code.", "cubic_cell_side_angstrom": 10.688, "positions_angstrom": {"Hf": [[9.76, 9.56, 1.67], [9.2, 0.51, 4.93], [3.99, 7.51, 3.4], [5.8, 1.24, 10.17], [0.41, 9.57, 9.04], [7.77, 2.32, 2.86], [9.25, 8.16, 6.65], [1.5, 9.83, 5.49], [8.87, 7.07, 10.05], [3.73, 0.04, 2.53], [9.01, 1.61, 10.57], [7.68, 6.44, 3.07], [10.07, 4.52, 5.26], [2.14, 1.25, 10.3], [2.96, 4.6, 0.89], [0.78, 2.25, 7.27]], "O": [[9.26, 2.67, 4.34], [6.32, 2.69, 4.36], [6.02, 10.12, 9.21], [1.91, 8.03, 8.95], [4.89, 8.25, 5.11], [2.74, 2.71, 7.07], [5.43, 8.97, 2.74], [8.07, 8.43, 2.17], [5.25, 2.45, 7.05], [10.37, 5.41, 9.99], [7.98, 1.56, 6.4], [10.09, 2.43, 8.83], [2.85, 5.31, 7.58], [5.14, 0.16, 1.07], [8.61, 4.22, 6.71], [7.63, 0.39, 3.6], [4.65, 5.34, 10.04], [0.22, 7.98, 2.23], [0.54, 8.99, 7.09], [10.68, 0.42, 0.11], [1.27, 0.7, 8.49], [1.24, 5.53, 4.72], [7.35, 7.69, 4.65], [3.76, 3.15, 4.61], [7.3, 4.29, 2.57], [9.08, 9.69, 8.33], [4.48, 8.12, 10.43], [9.59, 5.51, 3.44], [2.96, 8.95, 2.2], [8.09, 9.78, 5.9], [9.84, 6.54, 5.68], [4.73, 7.64, 7.67], [7.0, 2.11, 1.0], [7.33, 7.5, 7.33], [7.05, 7.87, 10.25], [10.2, 8.51, 10.57], [0.35, 4.42, 7.39], [8.63, 3.63, 10.5], [7.58, 5.55, 9.25], [10.33, 0.21, 3.12], [4.63, 3.85, 1.75], [9.96, 7.01, 8.27], [1.38, 3.93, 1.92], [2.38, 0.55, 4.19], [4.93, 0.45, 4.07], [2.27, 9.88, 10.37], [6.76, 5.15, 4.95], [0.21, 0.8, 5.98], [2.5, 1.35, 1.61], [5.62, 3.12, 9.64], [8.4, 6.1, 1.1], [3.91, 1.06, 9.38], [5.67, 10.54, 6.44], [2.16, 8.14, 4.55], [3.08, 6.39, 1.95], [8.11, 10.49, 0.65], [7.58, 1.46, 9.1], [9.6, 2.41, 1.77], [2.04, 6.02, 10.42], [2.61, 3.3, 9.95], [10.24, 9.01, 4.84], [3.03, 10.44, 6.64], [5.69, 6.32, 2.71], [0.95, 3.15, 5.24], [5.61, 5.03, 7.38], [4.07, 5.75, 4.72]], "Y": [[3.92, 9.54, 8.52], [6.59, 4.39, 0.44], [10.01, 4.58, 1.37], [0.93, 2.03, 3.15]], "Zr": [[4.12, 1.25, 5.76], [7.38, 10.68, 7.7], [5.24, 4.35, 3.6], [6.85, 3.35, 6.19], [0.36, 7.27, 4.06], [9.24, 4.31, 8.67], [2.62, 4.48, 5.67], [5.73, 6.75, 9.08], [2.63, 7.91, 0.41], [1.23, 6.12, 8.6], [5.94, 6.76, 6.05], [4.18, 3.75, 8.44], [6.49, 9.22, 0.97], [6.34, 9.65, 4.63]]}}, "density": {"method": "The volume that VASP's r²SCAN+rVV10 gave after the learned potential's quench.", "known_error": "It was 4% from the measured density (root mean square) in 45 oxide glasses and dense films.", "g_per_cm3": 7.54}, "thermal_conductivity": {"method": "Calculated by the harmonic theory of Allen and Feldman, in r²SCAN+rVV10 without spin, by our plane-wave PAW DFT code. That relaxed the cell's atoms again at its volume, to 0.003 eV/Å, and found its force constants by perturbation theory, at 500 eV and Γ. They were interpolated to 4×4×4 wavevectors, with the long-ranged forces of the Born charges. A mode's diffusivity sums its couplings to the others by the heat flux, and we gave that sum's delta function a Gaussian's standard deviation of 1.1 meV, which is four spacings of the lower half of the modes. The modes have Bose–Einstein statistics, and the structure is frozen at every temperature. Anharmonicity, the long free paths of sound waves, any electrons' heat and a film's interfaces are left out.", "known_error": "It usually reads low, and it failed its check on films. For about 55 bulk oxide glasses at room temperature, it gave a median 0.8 of the measured value, and 0.65 to 1.1 for eight in ten. About a quarter of those were measured as diffusivities, which we multiplied by our own heat capacities. For 19 oxide and nitride films the median was 0.8 too, but that range was 0.5 to 1.6, and it predicted the changes between one laboratory's films no better than assuming none. In–Zn and In–Ga–Zn oxides read 0.45 to 0.75, and no oxide of Hf or Zr could be checked. Other temperatures are nearly unchecked, and the cold values can be much lower still, as Si₃N₄'s was at 100 K.", "at_300_k_w_per_m_k": 0.924, "along_x_y_and_z_at_300_k_w_per_m_k": [0.899, 0.936, 0.937], "by_temperature_w_per_m_k": {"100 K": 0.449, "150 K": 0.632, "200 K": 0.765, "250 K": 0.859, "300 K": 0.924, "400 K": 1.0, "500 K": 1.05, "600 K": 1.07}}, "dielectric_response": {"method": "Perturbation theory in r²SCAN+rVV10 by our DFT code, on a shifted 2×2×2 mesh, with the ions' part from the harmonic modes at Γ. One soft mode can dominate that part in a cell.", "known_error": "These weren't themselves checked against measurements. In 356 oxide cells both constants were a median 2% above those of a method in VASP, whose static constant erred by about 25% against measured oxides. That one was 1.6 to 1.8 times too high for five of nine films with much La or Zr, and only 0.4 to 0.6 of the four highest measured constants, those of Nb₂O₅, SrTa₂O₆, LaLuO₃ and a bismuth borate.", "electronic_dielectric_constant": 4.58, "static_dielectric_constant": 21.8, "mean_born_charges_e": {"Hf": 5.11, "O": -2.54, "Y": 3.92, "Zr": 5.0}}, "notes_on_the_results": {"remarks": ["1 of the 6 melts showed Bragg peaks at first, and ended amorphous only when cooled again, faster."]}, "run_times": ["r²SCAN+rVV10 relaxation, perturbation theory with a field and Allen–Feldman sums in our DFT code (100 atoms): 692 s on 16 vCPUs (AMD EPYC)."]}